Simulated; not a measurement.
{"formula": "Mn3CrP6Te2O24", "space_group": "P1", "property": "band gap and magnetic moments under pressure", "method": {"name": "r²SCAN+U (U = 1.7 eV on Mn and 1 eV on Cr), from cells of slightly less and more volume with the shape and atoms relaxed, at 0 K", "program": "dft", "known_error": "In our tests of r²SCAN on nine mostly stiff crystals without moments, the gap's dE/d ln V was on average 1.0 eV from the measured one and its dE/dP 7 meV per GPa, though a soft crystal's error per GPa can be many times that, and those tests say nothing of a magnet's slopes."}, "notes": ["The slopes leave out spin–orbit coupling, which can change them.", "The remaining notes are on the crystal's structure and ground state.", "In our tests on oxides, the gap in r²SCAN with a U missed measured ones by 0.5 eV on average, and was about as often too wide as too narrow.", "r²SCAN+U can choose the wrong magnetic order, or give one to a crystal that really has none.", "With a U, an order of the d orbitals can distort a crystal far more than it really does."], "caution": "Some of these results are doubtful; see the notes after them.", "values": {"gap_slope_with_pressure_meV_per_GPa": 1.5, "gap_slope_with_log_volume_eV": -0.06, "least_direct_gap_slope_with_log_volume_eV": -1.0, "log_moment_slope_with_log_volume": 0.01, "hydrostatic_bulk_modulus_GPa": 41.2}, "structure": {"cell": {"a": 7.879, "b": 8.143, "c": 9.277, "alpha": 93.79, "beta": 112.74, "gamma": 117.62}, "sites": [["Mn", "1a", 0, 0, 0], ["Mn", "1a", 0.1423, 0.4569, 0.6098], ["Mn", "1a", 0.8282, 0.7535, 0.6252], ["Cr", "1a", 0.7572, 0.292, 0.0504], ["P", "1a", 0.2472, 0.6683, 0.3544], ["P", "1a", 0.3033, 0.8991, 0.9108], ["P", "1a", 0.6099, 0.523, 0.7984], ["P", "1a", 0.6775, 0.3986, 0.3424], ["P", "1a", 0.8678, 0.1783, 0.7586], ["P", "1a", 0.9238, 0.0741, 0.2958], ["Te", "1a", 0.3963, 0.1276, 0.5088], ["Te", "1a", 0.4781, 0.6486, 0.1527], ["O", "1a", 0.019, 0.1645, 0.4758], ["O", "1a", 0.0702, 0.503, 0.2012], ["O", "1a", 0.1037, 0.104, 0.2519], ["O", "1a", 0.1184, 0.7684, 0.7402], ["O", "1a", 0.209, 0.8344, 0.3802], ["O", "1a", 0.2346, 0.9526, 0.0276], ["O", "1a", 0.3164, 0.6071, 0.5089], ["O", "1a", 0.3802, 0.4543, 0.7732], ["O", "1a", 0.4018, 0.77, 0.988], ["O", "1a", 0.4556, 0.7728, 0.3228], ["O", "1a", 0.4769, 0.0721, 0.8905], ["O", "1a", 0.5261, 0.2024, 0.3675], ["O", "1a", 0.6003, 0.4265, 0.6403], ["O", "1a", 0.6192, 0.0733, 0.63], ["O", "1a", 0.6211, 0.3626, 0.1637], ["O", "1a", 0.6281, 0.5543, 0.3833], ["O", "1a", 0.7344, 0.4786, 0.9419], ["O", "1a", 0.7364, 0.7405, 0.8192], ["O", "1a", 0.7709, 0.1245, 0.1848], ["O", "1a", 0.7809, 0.8387, 0.2534], ["O", "1a", 0.8898, 0.2049, 0.933], ["O", "1a", 0.9119, 0.4698, 0.454], ["O", "1a", 0.9436, 0.0419, 0.7382], ["O", "1a", 0.9947, 0.374, 0.7369]], "relaxed_in": "r²SCAN+U (U = 1.7 eV on Mn and 1 eV on Cr)", "starting_structure": "a calculated one from the Materials Project"}, "ground_state": {"method": "r²SCAN+U", "program": "dft", "energy_above_hull_meV_per_atom": 54, "band_gap_eV": 1.29, "band_gap_with_spin_orbit_eV": 1.29, "magnetic_order": "ferrimagnetic", "kind_of_order_is_decided_in_this_method": false}, "notes_on_the_results": {"notes": ["With 2% less and more volume (steps of 0.02 in ln V), and the shape and atoms relaxed, in the same magnetic order, the pressure changes by +0.85 and −0.79 GPa, which is a bulk modulus of 41.2 GPa. Each 1% of volume changes a by 0.42%, b by 0.34% and c by 0.28%, and the angles too.", "The r²SCAN+U gap changes by 0 meV when squeezed and by −2 meV when stretched, so dE/d ln V is −0.06 eV and dE/dP is 1.5 meV per GPa. The two sides differ, so that slope is rough.", "The least direct gap changes by +20 meV when squeezed and by −20 meV when stretched, so its dE/d ln V is −1.00 eV and its dE/dP is 24.3 meV per GPa.", "The integral of the spin density's size, which is 0.48 μB per atom, changes by −0.03% when squeezed and by +0.03% when stretched, so d ln m/d ln V is 0.01. The net moment doesn't change.", "A slope of under 1 eV in the volume is within the method's error, so even its sign is unsure.", "The remaining notes are on the crystal's structure and ground state.", "The crystal's relaxation began in space group R3 with 36 atoms in the primitive cell, and didn't keep that symmetry.", "The magnetic order is undecided, since the lowest states are too close to rank with confidence.", "Against the structure on which the magnetic orders were first compared, the lowest one's relaxation strains the crystal by up to 4.7% and shifts atoms by up to 1.57 Å."]}, "run_times": {"this_property": ["r²SCAN+U relaxation in a fixed cell, 11 runs (36 atoms, 80 k-points, spin-polarised): from 5.4 min (4 steps) to 14 min (9 steps) on 16 vCPUs (Intel Xeon), summing to 1.7 h.", "r²SCAN+U single point with band energies, 3 runs (36 atoms, 80 k-points, spin-polarised): from 3.0 min to 5.3 min (both of those: bands at 55 k-points) on 16 vCPUs (Intel Xeon), summing to 12 min.", "Together these used 30 vCPU-hours."]}}